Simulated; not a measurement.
{"formula": "RbCaFe2Br8", "space_group": "P-1", "property": "magnetic ground state among collinear orders", "method": {"name": "r²SCAN+U+rVV10 (U = 2.5 eV on Fe)", "program": "dft", "known_error": "On oxides and halides with a U in our tests, it told rightly whether a magnet has a net moment or is an antiferromagnet in 158 of 184, missed measured ordered moments by 0.3 μB on average, and gave an order to 10 of 11 that really have none. Its competing phases and elements may have used any of our builds. Put on one zero, their energies agreed within 0.13 meV per atom in nine of ten, but about one magnetic run in fifty ended in another state."}, "notes": ["The moments are spins alone, and a site's is that within a sphere whose radius is about 0.4 of its atom's shortest bond.", "A label such as Fe2 counts that element's sites, in the structure's order.", "In our tests on five chlorides and bromides, the gap in r²SCAN with a U was up to 1.5 eV too narrow.", "With a U, an order of the d orbitals can distort a crystal far more than it really does."], "caution": "Some of these results are doubtful; see the notes after them.", "values": {"magnetic_order": "antiferromagnetic", "kind_of_order_is_decided_in_this_method": false, "net_moment_μB_per_formula_unit": 0.0, "site_moments_μB": {"Fe2": [3.53, -3.53], "Fe1": [3.87, -3.87], "Br7": [0.04, -0.04], "Br2": [0.17, -0.17], "Br8": [0.12, -0.12], "Br3": [0.11, -0.11], "Br5": [0.11, -0.11]}, "list_of_orders_from_another_structure_or_filling": [{"order": "spins opposed in all of the Fe–Fe pairs at 6.19 Å, none at 6.21 Å, half at 6.24 Å and none at 6.27 Å", "energy_meV_per_magnetic_atom": -1.1}, {"order": "spins opposed in all of the Fe–Fe pairs at 6.19 Å, none at 6.21 Å, all at 6.24 Å and none at 6.27 Å", "energy_meV_per_magnetic_atom": -1.0}, {"order": "spins opposed in all of the Fe–Fe pairs at 6.19 Å, none at 6.21 Å, half at 6.24 Å and all at 6.27 Å", "energy_meV_per_magnetic_atom": -0.9}, {"order": "spins opposed in all of the Fe–Fe pairs at 6.19 Å, none at 6.21 Å, none at 6.24 Å and all at 6.27 Å", "energy_meV_per_magnetic_atom": -0.9}, {"order": "parallel spins", "energy_meV_per_magnetic_atom": 0}, {"order": "the ground state's order (spins opposed in half of the Fe–Fe pairs at 6.19 Å, half at 6.21 Å, all at 6.24 Å and none at 6.27 Å)", "energy_meV_per_magnetic_atom": 30}]}, "structure": {"cell": {"a": 6.742, "b": 11.831, "c": 11.839, "alpha": 119.27, "beta": 90.18, "gamma": 106.04}, "sites": [["Rb", "2i", 0.2319, 0.4901, 0.2889], ["Ca", "1a", 0, 0, 0], ["Ca", "1f", 0.5, 0, 0.5], ["Fe", "2i", 0.1282, 0.2548, 0.7953], ["Fe", "2i", 0.3795, 0.7481, 0.7116], ["Br", "2i", 0.2356, 0.1709, 0.2564], ["Br", "2i", 0.2431, 0.4914, 0.9129], ["Br", "2i", 0.2434, 0.8208, 0.238], ["Br", "2i", 0.2438, 0.8208, 0.5709], ["Br", "2i", 0.2468, 0.1817, 0.5898], ["Br", "2i", 0.2486, 0.8233, 0.922], ["Br", "2i", 0.253, 0.5015, 0.59], ["Br", "2i", 0.274, 0.1798, 0.9184]], "relaxed_in": "r²SCAN+U+rVV10 (U = 2.5 eV on Fe)", "starting_structure": "a calculated one from the Alexandria database"}, "ground_state": {"method": "r²SCAN+U+rVV10", "program": "dft", "energy_above_hull_meV_per_atom": 55}, "notes_on_the_results": {"notes": ["By their coarse meshes of k-points, the list's energies can be several meV off.", "The runs in the list of orders had another structure, spin state or filling of the orbitals than the ground state, so their energies don't measure the coupling of its spins.", "The crystal's relaxation began in space group P-3 with 12 atoms in the primitive cell, and didn't keep that symmetry.", "The magnetic order is undecided, since the lowest states are too close to rank with confidence. One of them has a net moment of 9.0 μB per formula unit, and the values are for another. Spins are opposed in all of the Fe1–Fe2 pairs at 6.17 Å and in all of the Fe1–Fe1 pairs at 6.18 Å. With its spins parallel, the net moment is 9.00 μB per formula unit, which counts the spin outside the spheres too.", "This is the lowest state found from 18 collinear starts. The list's distances and energies, per Fe, are from rougher runs with fewer k-points, on the structure to which parallel spins first relaxed. With the two compared states relaxed and with the full k-points, this state lies 0.9 meV per Fe below parallel spins. The order that is lowest in the list has no final run to set against this one, so the pattern of the opposed spins is in doubt. The list leaves out further states, from −0.8 up. In the list, the states at 0 and +30 are metals.", "This order ends lower than in the list, after a relaxation that strains the crystal by up to 1.4% and shifts atoms by up to 0.53 Å.", "Parallel spins gain 90 meV per Fe by a distortion that changes the crystal's symmetry, to which an opposed order led, and the comparison allows for that.", "The electrons with a U may settle in several states, and this is the lowest that a search found in this cell. The orbitals with a U have less symmetry than the starting structure, and the atoms were free to follow. A run that starts from free atoms' orbitals, with high parallel spins, ends instead in a metal. That lies 35 meV per atom above the lowest state that a search of the orbitals finds, with both on a starting guess that a learned potential had relaxed and DFT hadn't."]}}